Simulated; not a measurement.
{"formula": "Co2Si3", "space_group": "P-4c2", "property": "surface energy and work function", "of": {"face": "(1 0 2)", "terminations": ["half a plane of Si, with Si at 0.25 Å and Si at 0.94 Å beneath it as cut", "half a plane of Si, with Si at 0.20 Å and Si at 0.75 Å beneath it as cut"]}, "method": {"name": "r²SCAN on a slab", "program": "dft"}, "notes": ["Those differ slightly, which adds to the error of any difference between the runs, and can by itself fail a check.", "The cut leaves half of one plane on each side, and a face that ends in a whole plane can have very different values.", "The cut breaks 26.2 Co–Si (2.22 to 2.66 Å) and 9.6 Si–Si (2.55 to 2.61 Å) bonds per nm², for the two new faces together.", "The slab's two sides differ, so its energy and stress are their means, and any pair of numbers is in the order of the terminations.", "The slab is bare and stoichiometric. A learned potential (PET-OMat) chose its cut and starting positions, from which r²SCAN relaxed it, with its middle held.", "The remaining notes are on the crystal's structure and ground state.", "A real form can lie above another if it is made at high pressure or temperature. DFT can also misrank two forms, as r²SCAN puts rutile above anatase, and hcp Co above bcc.", "r²SCAN puts the magnetic metals Cr, Fe and Co too low in energy beside many of their compounds, so one that has been made can seem unstable, most of all where that element is among its competing phases."], "caution": "Some of these results are doubtful; see the notes after them.", "values": {"mean_surface_energy_J_per_m2": null, "work_function_eV": null}, "structure": {"cell": {"a": 5.349, "c": 8.336}, "sites": [["Co", "2a", 0, 0, 0.25], ["Co", "2d", 0.5, 0.5, 0], ["Co", "4i", 0, 0.5, 0.1304], ["Si", "4e", 0.3276, 0.3276, 0.25], ["Si", "8j", 0.152, 0.3007, 0.9057]], "relaxed_in": "r²SCAN", "starting_structure": "a calculated one from the Materials Project", "slab": {"atoms": 80, "thickness_A": 13.2, "surface_cell": {"a": 5.35, "b": 13.56, "gamma": 90.0}}}, "ground_state": {"method": "r²SCAN", "program": "dft", "energy_above_hull_meV_per_atom": 264, "magnetic_order": "ferromagnetic"}, "notes_on_the_results": {"notes": ["More than 3.5 Å below the face, neighbouring atoms move 0.8 Å against each other as the slab relaxes, so it may no longer be a piece of this crystal. So its figures are unreliable, and none is given as a value.", "The remaining notes are on the crystal's structure and ground state.", "Another structure of this formula, one from OQMD in space group P-3m1, lies 204 meV per atom below the crystal.", "DFT often gives a metal weak moments that the real one lacks, so this one's may not be real."], "on_the_method": {"known_error": "None applies, since it gives no value."}}, "run_times": {"this_property": ["The learned potential PET-OMat, first guess at the structure, which DFT may not use (20 atoms): 11 s on 4 vCPUs (AMD EPYC).", "The learned potential PET-OMat, screening and relaxations of candidate slabs, 5 runs: from 2.6 min (at most 96 atoms, 1 face) to 8.7 min (at most 96 atoms, 7 faces) on 16 vCPUs (AMD EPYC), summing to 28 min.", "r²SCAN relaxation in a fixed cell, 4 runs (spin-polarised, cell with vacuum): from 3.8 min (80 atoms, 25 k-points, 9 steps) to 7.4 min (40 atoms, 49 k-points, 18 steps) on 16 vCPUs (AMD EPYC), summing to 22 min.", "r²SCAN single point, 2 runs (spin-polarised, cell with vacuum): 25 min (40 atoms, 121 k-points) and 69 min (80 atoms, 44 k-points) on 16 vCPUs (AMD EPYC).", "r²SCAN single point, 6 runs (spin-polarised): from 55 s (20 atoms, 968 k-points) to 9.4 min (80 atoms, 44 k-points, cell with vacuum) on 16 vCPUs (AMD EPYC), summing to 18 min.", "r²SCAN single point (80 atoms, 64 k-points, spin-polarised, cell with vacuum): 2.7 min on 32 vCPUs (AMD EPYC).", "r²SCAN relaxation in a fixed cell, 2 runs (spin-polarised, cell with vacuum): 35 min (40 atoms, 35 k-points, 8 steps) and 1.8 h (80 atoms, 21 k-points, 9 steps) on 16 vCPUs (AMD EPYC).", "r²SCAN relaxation in a fixed cell, with its SCF unconverged, 2 runs (80 atoms, 20 k-points, spin-polarised, cell with vacuum): 73 min to 1.8 h each on 16 vCPUs (AMD EPYC).", "r²SCAN relaxation in a fixed cell, out of memory (80 atoms, 20 k-points, spin-polarised, cell with vacuum): 22 s on 32 vCPUs (AMD EPYC).", "Together these used 131 vCPU-hours.", "These runs were for 6 cuts of its faces together."]}}